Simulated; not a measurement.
{"formula": "MgFe2SbO6", "space_group": "P1", "property": "band gap and magnetic moments under pressure", "method": {"name": "r²SCAN+U (U = 2.5 eV on Fe), from cells of slightly less and more volume with the shape and atoms relaxed, at 0 K", "program": "dft", "known_error": "In our tests of r²SCAN on nine mostly stiff crystals without moments, the gap's dE/d ln V was on average 1.0 eV from the measured one and its dE/dP 7 meV per GPa, though a soft crystal's error per GPa can be many times that, and those tests say nothing of a magnet's slopes."}, "notes": ["The slopes leave out spin–orbit coupling, which can change them.", "The remaining notes are on the crystal's structure and ground state.", "In our tests on oxides, the gap in r²SCAN with a U missed measured ones by 0.5 eV on average, and was about as often too wide as too narrow.", "r²SCAN+U can choose the wrong magnetic order, or give one to a crystal that really has none.", "With a U, an order of the d orbitals can distort a crystal far more than it really does."], "caution": "Some of these results are doubtful; see the notes after them.", "values": {"gap_slope_with_pressure_meV_per_GPa": -4.3, "gap_slope_with_log_volume_eV": 0.75, "least_direct_gap_slope_with_log_volume_eV": -3.58, "log_moment_slope_with_log_volume": 0.11, "hydrostatic_bulk_modulus_GPa": 173}, "structure": {"cell": {"a": 5.172, "b": 5.215, "c": 5.487, "alpha": 61.87, "beta": 62.41, "gamma": 60.36}, "sites": [["Mg", "1a", 0, 0, 0], ["Fe", "1a", 0.2135, 0.2055, 0.3613], ["Fe", "1a", 0.7096, 0.7097, 0.8688], ["Sb", "1a", 0.5047, 0.5047, 0.4846], ["O", "1a", 0.1153, 0.7743, 0.6918], ["O", "1a", 0.3134, 0.6106, 0.1888], ["O", "1a", 0.4134, 0.1139, 0.6874], ["O", "1a", 0.6157, 0.8828, 0.1936], ["O", "1a", 0.7769, 0.415, 0.696], ["O", "1a", 0.8898, 0.305, 0.1978]], "relaxed_in": "r²SCAN+U (U = 2.5 eV on Fe)", "starting_structure": "a calculated one from the Alexandria database"}, "ground_state": {"method": "r²SCAN+U", "program": "dft", "energy_above_hull_meV_per_atom": 43, "band_gap_eV": 0.96, "band_gap_with_spin_orbit_eV": 0.95, "magnetic_order": "ferrimagnetic"}, "notes_on_the_results": {"notes": ["With 2% less and more volume (steps of 0.02 in ln V), and the shape and atoms relaxed, in the same magnetic order, the pressure changes by +3.61 and −3.31 GPa, which is a bulk modulus of 173 GPa. Each 1% of volume changes a by 0.28%, b by 0.32% and c by 0.37%, and the angles too.", "The r²SCAN+U gap changes by −14 meV when squeezed and by +16 meV when stretched, so dE/d ln V is 0.75 eV and dE/dP is −4.3 meV per GPa.", "The least direct gap changes by +74 meV when squeezed and by −70 meV when stretched, so its dE/d ln V is −3.58 eV and its dE/dP is 20.7 meV per GPa.", "The integral of the spin density's size, which is 0.85 μB per atom, changes by −0.22% when squeezed and by +0.21% when stretched, so d ln m/d ln V is 0.11. The net moment doesn't change.", "A slope of under 1 eV in the volume is within the method's error, so even its sign is unsure.", "The remaining notes are on the crystal's structure and ground state.", "The crystal's structure is within 0.1 Å of space group R3.", "The crystal's relaxation began in space group R3 with 10 atoms in the primitive cell, and didn't keep that symmetry."]}, "run_times": {"this_property": ["r²SCAN+U relaxation in a fixed cell, 9 runs (10 atoms, 7×7×7 k-mesh, spin-polarised): from 34 s (1 step) to 3.0 min (6 steps) on 16 vCPUs (AMD EPYC), summing to 15 min.", "r²SCAN+U single point with band energies, 3 runs (10 atoms, 7×7×7 k-mesh, bands at 159 k-points, spin-polarised): 25 to 36 s each on 16 vCPUs (AMD EPYC), summing to 94 s.", "Together these used 4.4 vCPU-hours."]}}